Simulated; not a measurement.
{"formula": "PuAlB4", "space_group": "Pbam", "property": "Bader charges", "method": {"name": "r²SCAN, with Bader's analysis of the density", "program": "our DFT code", "known_error": "In our tests on over 100 crystals, our DFT code's and VASP's mean charges of an element differed by 0.01 e in the median, and by about 0.3 e at most, in perchlorates, where our DFT code's match a calculation with all the electrons."}, "notes": ["Sites are numbered by element in the order of the structure's list, and are given only where an element's atoms differ by 0.05 e or more.", "A Bader charge is not an oxidation state: in a salt it's usually smaller, and in an alloy it also counts how the atoms share the space.", "Our own script averages the atoms' charges, and gives any maximum of the density on a bond between two like atoms of a non-metal or metalloid to those atoms.", "Electrons between the atoms, as in an electride, count as an atom's unless the density has a maximum there.", "The values leave out spin–orbit coupling.", "The remaining notes are on the crystal's structure and ground state.", "A partly filled 5f shell has several states in r²SCAN, and a calculation can end in one that is up to 0.1 eV per atom above the lowest, with another gap and another ranking of the magnetic orders. In our tests, r²SCAN's volumes for metals with moments on plutonium ran from 6% too small to 10% too large.", "The ground state's moments on plutonium are the spins alone, without the orbital moments that spin–orbit coupling brings. The real moments on plutonium, and their order, may be quite different, and in many such metals they vanish.", "DFT can miss strong correlation in the 5f bands of plutonium, so the real states at the Fermi level may be quite different.", "r²SCAN can give a metal moments that are too large, or that the real one lacks, and can choose the wrong order."], "values": {"mean_charges_e": {"Pu": 1.37, "Al": 2.17, "B": -0.88}, "charges_of_unlike_sites_e": {"B1": -0.78, "B2": -1.07, "B3": -0.76, "B4": -0.93}, "mean_basin_volumes_Å3": {"Pu": 17.0, "Al": 4.8, "B": 9.9}}, "structure": {"cell": {"a": 5.947, "b": 11.528, "c": 3.587}, "sites": [["Pu", "4g", 0.1287, 0.1507, 0], ["Al", "4g", 0.1376, 0.4099, 0], ["B", "4h", 0.0271, 0.693, 0.5], ["B", "4h", 0.114, 0.5467, 0.5], ["B", "4h", 0.1322, 0.969, 0.5], ["B", "4h", 0.2098, 0.8122, 0.5]], "relaxed_in": "r²SCAN", "starting_structure": "a calculated one from the Alexandria database"}, "ground_state": {"method": "r²SCAN", "program": "our DFT code", "energy_above_hull_meV_per_atom": 19, "magnetic_order": "antiferromagnetic"}, "notes_on_the_results": {"notes": ["The remaining notes are on the crystal's structure and ground state.", "Spin–orbit coupling takes the ground state's density of states at the Fermi level from 0.11 to 0.31 per eV per atom."]}, "run_times": {"this_property": ["Our DFT code, r²SCAN single point with Bader charges (24 atoms, 360 k-points, spin-polarised): 90 s on 16 vCPUs (Intel Xeon)."]}}